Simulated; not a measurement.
{"formula": "Sc3CuGe3", "space_group": "C2/m", "property": "plasma frequency and Fermi velocity", "method": {"name": "r²SCAN", "program": "The DFT code and BoltzTraP2 26.3.1", "known_error": "In our tests on 28 metals, its plasma frequencies missed the measured ones by 13% in the median and were mostly too high, most of all in the magnets Fe and FeSn, at 1.7 and 2.6 times the measured."}, "notes": ["BoltzTraP2 interpolated the bands from 1796 irreducible k-points. The sums over the Fermi surface are at 300 K, without spin–orbit coupling. The plasma frequency is Drude's, unscreened. All electrons are taken to have one mean free path λ, which isn't calculated. Correlations that make electrons heavier are left out."], "values": {"plasma_frequency_eV": 1.99, "rms_fermi_velocity_1e5_m_per_s": 2.49, "resistivity_times_mean_free_path_1e-16_ohm_m2": 35.2, "lowest_plasma_frequency_eV": 1.63, "highest_plasma_frequency_eV": 2.44, "resistivity_times_mean_free_path_along_best_axis_1e-16_ohm_m2": 23.9, "resistivity_times_mean_free_path_along_worst_axis_1e-16_ohm_m2": 48.1}, "structure": {"cell": {"a": 10.046, "b": 4.044, "c": 13.106, "beta": 109.95}, "sites": [["Sc", "4i", 0.0289, 0, 0.38], ["Sc", "4i", 0.0995, 0, 0.923], ["Sc", "4i", 0.2391, 0, 0.2241], ["Cu", "4i", 0.2628, 0, 0.6047], ["Ge", "4i", 0.3657, 0, 0.4506], ["Ge", "4i", 0.373, 0, 0.9239], ["Ge", "4i", 0.4751, 0, 0.7672]], "relaxed_in": "r²SCAN", "starting_structure": "a calculated one from the Alexandria database"}, "ground_state": {"method": "r²SCAN", "program": "dft", "energy_above_hull_meV_per_atom": 32, "magnetic_order": "none"}, "notes_on_the_results": {"notes": ["The plasma frequency is 2.44 eV at 6° from c, 1.80 at 6° from the normal to the bc plane and 1.63 along b, with a root mean square of 1.99. On their own k-mesh, these sums have 0.44 states per eV and atom at the Fermi level.", "The resistivity times λ is 23.9 × 10⁻¹⁶ Ω m² at 3° from c, 44.3 at 3° from the normal to the bc plane and 48.1 along b, with a harmonic mean of 35.2."]}, "run_times": {"this_property": ["r²SCAN single point with band energies, 8 runs (14 atoms, 200 k-points): from 15 s (bands at 82 k-points) to 45 s (bands at 898 k-points) on 16 vCPUs (AMD EPYC), summing to 4.3 min.", "BoltzTraP2, band interpolation and Boltzmann transport, 4 runs (14 atoms, 7 bands): from 3 s (82 irreducible k-points) to 14 s (1,796 irreducible k-points) on 4 vCPUs (AMD EPYC), summing to 24 s.", "Together these used 70 vCPU-minutes."]}}